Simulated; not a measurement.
{"formula": "Ba7Al4Sb9", "space_group": "Pmmn", "property": "surface energy and work function", "of": {"face": "(1 1 0)", "termination": "half a plane of Sb, with Ba at 0.95 Å beneath it as cut"}, "method": {"name": "r²SCAN+rVV10 on a slab", "program": "dft", "known_error": "In our r²SCAN tests, work functions were 0.2 eV too low on average and up to 0.7 (37 faces of 16 crystals), and five elements' mean surface energies within 21% of measurement; compounds' are untested."}, "notes": ["The surface stress is rough: in our test on one face of a metal, it went from 0.8 to 1.9 N/m with the mesh and the thickness.", "The cut leaves half of one plane on each side, and a face that ends in a whole plane can have very different values.", "The cut breaks 10.5 Ba–Sb (3.47 to 3.76 Å) and 2.6 Al–Sb (2.73 Å) bonds per nm², besides 1.3 Ba–Sb (4.28 Å) contacts, for the two new faces together.", "The slab is bare and stoichiometric. A learned potential (PET-OMat) chose its cut and starting positions, from which r²SCAN+rVV10 relaxed it. A reconstruction may have been missed, and no other thickness was tried.", "The values leave out spin–orbit coupling."], "caution": "Some of these results are doubtful; see the notes after them.", "values": {"surface_energy_J_per_m2": 0.71, "work_function_eV": 3.59, "tensile_surface_stress_averaged_over_directions_N_per_m": 0.6, "outer_atoms_move_out_from_slab_middle_A": {"Sb": -0.21}}, "structure": {"origin_choice": 2, "cell": {"a": 10.854, "b": 18.137, "c": 7.178}, "sites": [["Ba", "2a", 0.25, 0.25, 0.0885], ["Ba", "4e", 0.25, 0.5366, 0.0441], ["Ba", "8g", 0.0233, 0.6257, 0.5475], ["Al", "4e", 0.25, 0.123, 0.7412], ["Al", "4f", 0.5728, 0.25, 0.9409], ["Sb", "2a", 0.25, 0.25, 0.5494], ["Sb", "2b", 0.25, 0.75, 0.3298], ["Sb", "2b", 0.25, 0.75, 0.7894], ["Sb", "4e", 0.25, 0.0085, 0.5193], ["Sb", "8g", 0.0411, 0.1187, 0.9531]], "relaxed_in": "r²SCAN+rVV10", "starting_structure": "a calculated one from the Materials Project", "slab": {"atoms": 80, "thickness_A": 18.6, "surface_cell": {"a": 7.18, "b": 21.14, "gamma": 90.0}}}, "ground_state": {"method": "r²SCAN+rVV10", "program": "dft", "energy_above_hull_meV_per_atom": 0, "magnetic_order": "none"}, "notes_on_the_results": {"notes": ["Relaxing moves Al atoms by up to 1.5 Å, so the values are of a face that has rearranged, and may no longer end as it was cut.", "Another cut of this face gives 0.68 J/m², as the mean of its two sides.", "Another cut of this face gives 0.66 J/m², as the mean of its two sides."]}, "run_times": {"this_property": ["The learned potential PET-OMat, first guess at the structure, which DFT may not use (40 atoms): 6 s on 4 vCPUs (AMD EPYC).", "The learned potential PET-OMat, screening and relaxations of candidate slabs, 4 runs: from 53 s (at most 112 atoms, 1 face) to 7.4 min (at most 112 atoms, 11 faces) on 16 vCPUs, summing to 11 min.", "r²SCAN+rVV10 relaxation in a fixed cell, 5 runs (cell with vacuum): from 1.9 min (40 atoms, 24 k-points, 5 steps) to 7.7 min (80 atoms, 12 k-points, 5 steps) on 16 vCPUs (Intel Xeon), summing to 28 min.", "r²SCAN+rVV10 single point, 8 runs: from 70 s (40 atoms, 150 k-points) to 7.8 min (80 atoms, 24 k-points, cell with vacuum) on 16 vCPUs (Intel Xeon), summing to 29 min.", "r²SCAN+rVV10 single point with band energies (80 atoms, 15 k-points, bands at 9 k-points, cell with vacuum): 4.3 min on 16 vCPUs (Intel Xeon).", "Together these used 19 vCPU-hours.", "These runs were for 5 cuts of its faces together."]}}